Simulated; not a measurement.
{"formula": "CuInSnSe4", "space_group": "I-4", "property": "relaxed structure and formation energy", "method": {"name": "r²SCAN+rVV10", "program": "dft", "known_error": "On compounds with a large volume per atom in our tests, it missed measured formation enthalpies by 0.06 eV per atom and volumes by 1.7% on average. Its competing phases and elements may have used one too. Put on one zero, their energies agreed within 0.13 meV per atom in nine of ten, but about one magnetic run in fifty ended in another state."}, "notes": ["A learned potential took the relaxation's first steps, and DFT finished it. No distortion of lower symmetry was looked for, except any that an order of spins or orbitals brings, so the crystal may be unstable against one.", "The values with spin–orbit coupling rest on a further run, with no atom moved. All the others leave it out.", "The hull is built from a list of measured and predicted phases of these elements, in the same method. Most of those were relaxed by a learned potential and then loosely by DFT, which in a few left the potential's cell as it was.", "In our tests the cohesive energies of 22 transition metals missed by 0.4 eV per atom on average, and a compound carries its elements' errors in proportion.", "The formation energy is relative to fcc Cu, fcc In, grey Sn and trigonal Se.", "Our list of phases has no other structure of this formula, so none was compared.", "The relaxed crystal is itself among the listed phases, one from the Materials Project.", "r²SCAN+rVV10 puts Cu's and Ag's filled d levels too high, so such a compound's gap is typically 0.6 to 1.1 eV too narrow, and can close."], "caution": "Some of these results are doubtful; see the notes after them.", "structure": {"cell": {"a": 5.715, "c": 11.284}, "sites": [["Cu", "2a", 0, 0, 0], ["In", "2b", 0, 0, 0.5], ["Sn", "2c", 0, 0.5, 0.25], ["Se", "8g", 0.2154, 0.2548, 0.8693]], "relaxed_in": "r²SCAN+rVV10", "before_relaxation": {"source": "a calculated one from the Materials Project", "space_group": "I-4", "cell": {"a": 5.9, "c": 11.482}, "sites": [["Cu", "2a", 0, 0, 0], ["In", "2b", 0, 0, 0.5], ["Sn", "2c", 0, 0.5, 0.25], ["Se", "8g", 0.2238, 0.2447, 0.8734]]}}, "values": {"formation_energy_eV_per_atom": -0.483, "energy_above_hull_meV_per_atom": 14, "cohesive_energy_eV_per_atom": 3.49, "band_gap_eV": 0.61, "gap_is_direct": true, "least_direct_gap_eV": 0.61, "density_g_per_cm3": 5.52, "volume_Å3_per_atom": 26.33, "magnetic_order": "none", "formation_energy_with_spin_orbit_eV_per_atom": -0.481, "band_gap_with_spin_orbit_eV": 0.54, "least_direct_gap_with_spin_orbit_eV": 0.54, "dimensions_of_bonding": 3, "is_polar": false, "nearest_neighbours_Å": {"Cu–Se": 2.41, "Sn–Se": 2.56, "In–Se": 2.6}, "neighbours": {"Cu": "4 Se at 2.41 Å [CuSe₄ tetrahedron, angles 105 to 112°]", "In": "4 Se at 2.60 Å [InSe₄ tetrahedron]", "Sn": "4 Se at 2.56 Å [SnSe₄ tetrahedron, angles 106 to 117°]", "Se": "1 Cu at 2.41 Å, 1 Sn at 2.56 Å and 1 In at 2.60 Å"}, "lowest_mixture_of_other_formulas": [{"formula": "CuInSe2", "space_group": "I-42d", "share_of_atoms": 0.571, "formation_energy_eV_per_atom": -0.537, "structure_is_from": "the Materials Project"}, {"formula": "SnSe2", "space_group": "P-3m1", "share_of_atoms": 0.429, "formation_energy_eV_per_atom": -0.443, "structure_is_from": "the Materials Project"}], "energy_above_that_mixture_meV_per_atom": 14}, "measured": ["Measured on CuInSnSe4 (tetragonal): band gap 0.71 eV.", "Measured on CuInSnSe4 (tetragonal): density 5.58 g/cm³ (calculated from X-ray cell)."], "notes_on_the_results": {"notes": ["With a gap as narrow as this crystal's, r²SCAN+rVV10 can put the wrong valley lowest, as it does in Ge.", "Through its 4 Se, Cu shares corners with 4 In and 4 Sn. Through its 4 Se, In shares corners with 4 Cu and 4 Sn. Through its 4 Se, Sn shares corners with 4 Cu and 4 In.", "No moments survive from a start with parallel spins.", "The band gap is direct, at Γ."]}, "run_times": {"relaxation_and_ground_state": ["The learned potential PET-MAD, first guess at the structure, which DFT may not use (7 atoms): 14 s on 4 vCPUs (Intel Xeon).", "r²SCAN+rVV10 single point, 2 runs (7 atoms): 8 s (75 k-points) and 12 s (4×4×4 k-mesh, spin-polarised) on 4 vCPUs (Intel Xeon 6975P-C).", "r²SCAN+rVV10 single point (7 atoms, 256 k-points): 3 s on one H100 GPU.", "r²SCAN+rVV10 single point (7 atoms, 200 k-points): 6 s on 16 vCPUs (AMD EPYC).", "r²SCAN+rVV10 relaxation (7 atoms, 5×5×5 k-mesh, 6 steps): 14 s on 4 vCPUs (AMD EPYC 9R45).", "r²SCAN+rVV10 single point with band energies, 2 runs (7 atoms, 128 k-points): 12 s (bands at 3 k-points) and 16 s (bands at 97 k-points) on 4 vCPUs (Intel Xeon 6975P-C).", "r²SCAN+rVV10+SOC single point with band energies (7 atoms, 75 k-points, bands at 8 k-points): 13 s on 4 vCPUs (AMD EPYC 9R45).", "Together these used 7.5 vCPU-minutes and 3 s of an H100."]}}